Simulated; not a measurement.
{"formula": "Y2NiZn16", "space_group": "R3m", "property": "orbital make-up of the electronic states", "method": {"name": "r²SCAN, with Löwdin's projections of the states", "program": "our DFT code", "known_error": "In our tests on 61 crystals, our DFT code and VASP agreed within 0.05 eV on a centre and 1 point on a share nine times in ten, but another choice of orbitals often changes a share by 10 to 60% of itself, and typically moves a centre by 0.1 eV, or by 0.3 for an early metal's d and 0.7 for a metal's p."}, "notes": ["Our DFT code projects the states on free atoms' orbitals, made orthogonal by Löwdin's method, and our own script averages over energy, so counts and shares are approximate.", "A shell's centre is the mean energy of the middle 80% of its filled states, over all its element's atoms, and its marks are the means around their 10% and 90% points. Its count includes its share of the bonds, so a formally empty shell has one too.", "In our tests against measurement (in arXiv:1505.05245 and arXiv:2007.11150), r²SCAN put the d states of Zn and Cd 1.6 to 3.2 eV too high.", "Energies are from the Fermi level, and states are counted down to −12 eV, or −17 for Y 4d and Zn 3d. A shell may have gaps between its marks, so its centre is a mean and needn't be a level. Weight in a distant band can pull a mark far out, and the centre too.", "Densities of states are of both spins, and are converged to about 5%, except beside narrow peaks and in dips. Those at the Fermi level are averaged over about 0.1 eV, so beside a steep edge they take in its tail.", "The d shell of Y is wide enough to take in part of the neighbours' states, so its weight in the filled states and at the Fermi level can be too high."], "caution": "Some of these results are doubtful; see the notes after them.", "values": {"filled_shells": {"Y 4d": {"electrons_per_atom": 3.0, "centre_eV": -2.05, "lower_mark_eV": -6.6, "upper_mark_eV": -0.3}, "Ni 3d": {"electrons_per_atom": 9.1, "centre_eV": -1.47, "lower_mark_eV": -2.5, "upper_mark_eV": -0.7}, "Zn 3d": {"electrons_per_atom": 10.0, "centre_eV": -7.69, "lower_mark_eV": -8.4, "upper_mark_eV": -7.1}}, "states_at_the_fermi_level_per_eV_per_atom": 0.35, "mean_states_per_eV_per_atom_in_ranges_from_the_fermi_level": {"−1.5 to 0 eV": 0.51, "−0.3 to 0 eV": 0.39, "0 to 0.3 eV": 0.26, "0 to 1.5 eV": 0.21}, "shares_at_the_fermi_level_percent": {"Y 4d": 30, "Ni 3d": 10, "Zn 3d": 2, "the rest": 58}, "states_at_the_fermi_level_per_eV_per_atom_of_its_element": {"Y 4d": 1.02, "Ni 3d": 0.68, "Zn 3d": 0.009}}, "structure": {"cell": {"a": 8.803, "c": 12.932}, "sites": [["Y", "3a", 0, 0, 0], ["Y", "3a", 0, 0, 0.3311], ["Ni", "3a", 0, 0, 0.5645], ["Zn", "3a", 0, 0, 0.7595], ["Zn", "9b", 0.1617, 0.8383, 0.4956], ["Zn", "9b", 0.1652, 0.8348, 0.1493], ["Zn", "9b", 0.1709, 0.8291, 0.8442], ["Zn", "18c", 0.0442, 0.3773, 0.3284]], "relaxed_in": "r²SCAN", "starting_structure": "a calculated one from the Alexandria database"}, "ground_state": {"method": "r²SCAN", "program": "our DFT code", "energy_above_hull_meV_per_atom": 25, "magnetic_order": "none"}, "notes_on_the_results": {"notes": ["Within 1.5 eV of the Fermi level the density of states, per eV and atom and averaged over about 0.1 eV, is highest (0.81) at −1.45 eV. It stays above half of that from −2.12 to −0.73 eV, which reaches beyond those 1.5 eV. Within 1.5 eV of the Fermi level it is lowest (0.16) at +1.10 eV.", "The rest of the states lies in shells that aren't named, such as most elements' outer s, or in no orbital, as between the atoms. At the Fermi level it is so large that the named shells are a poor description. Most metals' empty p shells aren't projected on, so their neighbours' counts and shares take in part of that weight."]}, "run_times": {"this_property": ["Our DFT code, r²SCAN single point with density of states (19 atoms, 6×6×6 k-mesh, 10×10×10 k-mesh for the density of states): 75 s on 16 vCPUs (AMD EPYC)."]}}